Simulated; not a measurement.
{"formula": "GdCd3", "space_group": "P6_3/mmc", "property": "plasma frequency and Fermi velocity", "method": {"name": "r²SCAN", "program": "The DFT code and BoltzTraP2 26.3.1", "known_error": "In our tests on 28 metals, its plasma frequencies missed the measured ones by 13% in the median and were mostly too high, most of all in the magnets Fe and FeSn, at 1.7 and 2.6 times the measured."}, "notes": ["BoltzTraP2 interpolated the bands from 240 irreducible k-points. The sums over the Fermi surface are at 300 K, without spin–orbit coupling. The plasma frequency is Drude's, unscreened. All electrons are taken to have one mean free path λ, which isn't calculated. Correlations that make electrons heavier are left out.", "These are the figures of the magnetic order that is given, and can change much with that order.", "The remaining notes are on the crystal's structure and ground state.", "r²SCAN can choose the wrong magnetic order in a metal."], "values": {"plasma_frequency_eV": 3.98, "rms_fermi_velocity_1e5_m_per_s": 5.72, "resistivity_times_mean_free_path_1e-16_ohm_m2": 18.8, "lowest_plasma_frequency_eV": 3.97, "highest_plasma_frequency_eV": 4.01, "resistivity_times_mean_free_path_along_best_axis_1e-16_ohm_m2": 17.9, "resistivity_times_mean_free_path_along_worst_axis_1e-16_ohm_m2": 19.3}, "structure": {"cell": {"a": 6.649, "c": 4.943}, "sites": [["Gd", "2c", "1/3", "2/3", 0.25], ["Cd", "6h", 0.8405, 0.681, 0.25]], "relaxed_in": "r²SCAN", "starting_structure": "a calculated one from the Materials Project"}, "ground_state": {"method": "r²SCAN", "program": "dft", "energy_above_hull_meV_per_atom": 0, "magnetic_order": "antiferromagnetic"}, "notes_on_the_results": {"notes": ["The plasma frequency is 3.97 eV in the ab plane and 4.01 along c, with a root mean square of 3.98. On their own k-mesh, these sums have 0.44 states per eV and atom at the Fermi level.", "The resistivity times λ is 19.3 × 10⁻¹⁶ Ω m² in the ab plane and 17.9 along c, with a harmonic mean of 18.8."]}, "run_times": {"this_property": ["r²SCAN single point with band energies, 5 runs (8 atoms, 640 k-points, spin-polarised): from 25 s (bands at 48 k-points) to 58 s (bands at 320 k-points) on 16 vCPUs (AMD EPYC), summing to 3.4 min.", "BoltzTraP2, band interpolation and Boltzmann transport, 3 runs (8 atoms): from 8 s (10 bands, 48 irreducible k-points) to 12 s (12 bands, 240 irreducible k-points) on 4 vCPUs (Intel Xeon), summing to 29 s.", "Together these used 56 vCPU-minutes."]}}